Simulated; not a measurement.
{"formula": "Na3PdSc3O8", "space_group": "R-3m", "property": "electric field gradients and quadrupole couplings", "method": {"name": "r²SCAN", "program": "dft", "known_error": "In our tests on 74 crystals, 83 quadrupole couplings of various elements lay typically 10% from the measured ones, and within 25% four times in five, though small ones can be far off."}, "notes": ["The gradients are for atoms at rest. Vzz is the tensor's principal value of largest size. A coupling is the size of eQVzz/h, for the isotope's tabulated quadrupole moment Q (Stone, IAEA, INDC(NDS)-0833, 2021). A site's number counts its element's sites in the structure's order.", "The remaining notes are on the crystal's structure and ground state.", "In our tests on compounds of Rh, Ir, Pd, Pt or Au with oxygen or a halogen, the gap in r²SCAN was typically 30 to 50% narrower than HSE06's, which may itself be too wide."], "values": {"sites": {"Na": {"Vzz_1e21_V_per_m2": -0.92, "asymmetry": 0.24, "Vzz_axis": "at 44° to its shortest bond (to O)", "isotope": "23Na", "quadrupole_coupling_size_MHz": 2.32, "highest_NQR_line_MHz": 1.17}, "Pd": {"Vzz_1e21_V_per_m2": null}, "Sc": {"Vzz_1e21_V_per_m2": 3.65, "asymmetry": 0.06, "isotope": "45Sc", "quadrupole_coupling_size_MHz": 19.4, "highest_NQR_line_MHz": 4.16}, "O1": {"Vzz_1e21_V_per_m2": 0.65, "asymmetry": 0.0, "isotope": "17O", "quadrupole_coupling_size_MHz": 0.402, "highest_NQR_line_MHz": 0.121}, "O2": {"Vzz_1e21_V_per_m2": 12.1, "asymmetry": 0.0, "isotope": "17O", "quadrupole_coupling_size_MHz": 7.48, "highest_NQR_line_MHz": 2.24}}}, "structure": {"cell": {"a": 6.241, "c": 16.267}, "sites": [["Na", "9d", 0.5, 0, 0.5], ["Pd", "3a", 0, 0, 0], ["Sc", "9e", 0.5, 0, 0], ["O", "6c", 0, 0, 0.2666], ["O", "18h", 0.1602, 0.8398, 0.0663]], "relaxed_in": "r²SCAN", "starting_structure": "a calculated one from the Alexandria database"}, "ground_state": {"method": "r²SCAN", "program": "dft", "energy_above_hull_meV_per_atom": 9, "magnetic_order": "none"}, "notes_on_the_results": {"notes": ["In 10²¹ V/m², Vzz comes out as −3.71 (asymmetry 0.00) at Pd. That isn't given as a value, since it's what is left of large parts that cancel, on which our codes have disagreed."]}, "run_times": {"this_property": ["r²SCAN single point with electric field gradients (15 atoms, 6×6×6 k-mesh): 15 s on 4 vCPUs (Intel Xeon)."]}}